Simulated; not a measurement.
{"formula": "BaTaF7", "space_group": "Pa-3", "property": "point defect", "of": {"defect": "La on Ba's site", "site": ["Ba", "4b", 0.5, 0.5, 0.5]}, "method": {"name": "HSE06 supercell at one k-point, with the atoms held where r²SCAN left them after a search in PBEsol, and corrected for its size", "program": "VASP 6.6.1, with our DFT code for the band gap and the permittivities, and pydefect 0.10.1 for the correction"}, "notes": ["Charges from +1 to −1 were calculated, in a supercell of 72 atoms whose images lie 9.9 Å apart. There, at one mean-value k-point, away from Γ, VASP relaxed twelve defect structures with PBEsol, and then, with r²SCAN, the best at each charge that the defect held. A relaxation stops, often at its first step in the second functional, once it is predicted to gain under 4 meV more in the first or 8 meV in the second, and that gain is counted. One that runs out of steps may have up to 50 meV left. The size correction (after Kumagai and Oba) uses a static permittivity of 10.0. Of two sites it is on the one that is lowest at a charge of +1, by 0.11 eV in PBEsol. Its other charges were started only there, and on another site its levels may differ.", "The remaining notes are on the crystal's structure and ground state.", "The gap of a halide in r²SCAN is typically 25 to 35% too narrow, by our tests."], "caution": "Some of these results are doubtful; see the notes after them.", "structure": {"cell": {"a": 9.908}, "sites": [["Ba", "4a", 0, 0, 0], ["Ba", "4b", 0.5, 0.5, 0.5], ["Ta", "8c", 0.2234, 0.2234, 0.2234], ["F", "8c", 0.3358, 0.3358, 0.3358], ["F", "24d", 0.0529, 0.1178, 0.2561], ["F", "24d", 0.1008, 0.1348, 0.7747]], "relaxed_in": "r²SCAN", "starting_structure": "a calculated one from the Materials Project"}, "values": {"stable_charges": null, "transition_levels": null}, "ground_state": {"method": "r²SCAN", "program": "our DFT code", "energy_above_hull_meV_per_atom": 0, "magnetic_order": "none"}, "notes_on_the_results": {"notes": ["VASP then ran HSE06 on two of the defect's structures and on the perfect cell, with the atoms held. Those are the states that were stable in r²SCAN or might become so, with any other spin that lay lowest in PBEsol but that neither of the two could hold, and the hybrid hasn't tested any other charge. The valence-band top is the perfect cell's highest level, moved by r²SCAN's step from its k-point to the true top, and the gap of 8.1 eV is HSE06's by our DFT code. These values leave out spin–orbit coupling, which narrows the ground state's gap by 0.06 eV.", "Its levels in HSE06 aren't settled, since not every run finished soundly.", "Counting from the valence-band top, the study from r²SCAN's energies, in the same gap, has (+1/0) at 5.93 eV. That study's energy at a charge of 0 isn't plain r²SCAN's, whose self-interaction tends to spread a carrier. The trapped electron's energy is taken from its orbital, as calculated in the same structure without that carrier. Not all of that study's levels are settled.", "These further numbers aren't settled. HSE06 has only a state at a charge of +1, and so no level.", "The remaining notes are on the crystal's structure and ground state.", "Learned potentials relaxed some other structures of this formula and put them higher, and DFT didn't calculate them, so one may still be lower."], "on_the_method": {"known_error": "Twenty donors' levels were 0.13 eV from measured ones on average, but the eight deeper than 0.1 eV were 0.3 off and the worst 1.2."}}, "run_times": {"this_property": ["Our DFT code, r²SCAN single point (72 atoms, 3×3×3 k-mesh): 11 s on 16 vCPUs (AMD EPYC).", "Our DFT code, HSE06 single point with band energies (72 atoms, 2×2×2 k-mesh, bands at 2 k-points): 5.7 min on 32 vCPUs (AMD EPYC).", "Our DFT code, r²SCAN single point with band energies (72 atoms, 3×3×3 k-mesh, bands at 4 k-points): 15 s on 16 vCPUs (AMD EPYC).", "Our DFT code, r²SCAN DFPT Γ-point phonons, permittivity and Born charges with their ground state (72 atoms, 3×3×3 k-mesh, further k-points of its own for the field's response): 5.8 min on 16 vCPUs (AMD EPYC).", "pydefect, finite-size charge corrections, 18 runs: 2 to 4 s each on 4 vCPUs (Intel Xeon), summing to 45 s.", "Its runs, timed or not, include those on the perfect crystal, and the semilocal search for the defect's structures."]}}